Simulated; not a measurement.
{"layers_of": "F", "formula": "F", "series": "Only the coverage changes.", "face": "TaSi₂(10-12)", "about": "Part of a network of reactions for the thermal atomic layer deposition of TaSi2 on itself. The slab was cut from the crystal at rev-vdW-DF2's lattice (a = 4.800, c = 6.586 Å), and is 7.6 Å thick, with its lowest 52% of atoms held and Si outermost. In rev-vdW-DF2 it had the lowest surface energy of 24 endings of 6 low-index faces that aren't polar, each in its smallest cell, at chemical potentials midway between those of the film's equilibria with its two neighbouring solids. In rev-vdW-DF2's tests of this slab with Cl, CO and an adatom, a finer k-mesh than the energies' moved an energy of adsorption by up to 0.009 eV (0.6%), a wider cell (where the site was the same) by 0.01 eV (0.7%), and more held layers by 0.06 eV (3.8%), where the percentages are of those energies' mean size.", "method": "Plane-wave PAW DFT in our DFT code. rev-vdW-DF2 made the structures and vibrations, from starts that learned potentials proposed, and r²SCAN+rVV10, optB88-vdW and RPBE are single points on those structures. optB88-vdW is close kin to rev-vdW-DF2, so their agreement shows little. RPBE has no dispersion, so it binds large fragments too weakly, to the slab and to each other. A star marks what is adsorbed. Energies are electronic, with no zero-point energy unless they say so. PET-MAD ran with D3 dispersion. The slab is Ta27Si60, with its lowest 45 atoms held, in a cell of 1.53 nm² by 22.5 Å, with a dipole correction. Its k-mesh is 2×2 shifted for structures and 3×3 shifted for energies, which are extrapolated from a Gaussian smearing of 0.2 eV. Each energy had a search for lower electronic states. rev-vdW-DF2's also tested for a magnet, and the other methods have spin only where it found one. Each layer is the lowest that was found with every copy whole and touching the slab, and with no atom of the slab over about 1.8 Å from its site. It has to repeat with the cell, so an order that doesn't fit is missed. Copies may not come within bonding distance, of about 1.25 single bonds, except by metal, Si or B atoms, or as bare P. Nothing here tests a layer against breaking up, or against a compound of the film.", "known_errors": ["Against 9 binding energies of H, O and small molecules on Ru, Rh and Ir, derived from measurements, the mean absolute error was 0.33 eV (29% of the mean size) in rev-vdW-DF2, 0.49 (43%) in r²SCAN+rVV10, 0.33 (29%) in optB88-vdW and 0.29 (25%) in RPBE. In rev-vdW-DF2, all of them were too strong. RPBE's error is mostly that of NH₃ and two alkanes, which it binds too weakly or not at all. In rev-vdW-DF2, 7 differences between them of over 0.2 eV (0.61 on average) were 25% off, and 100% had the right sign. So rev-vdW-DF2 missed our pass mark (0.2 eV and 25%, with differences under 50% off and 85% right in sign). Trends between faces are barely tested. No measured case had a halogen, a precursor or a large ligand, or was on Mo or a compound.", "Against the 7 densest layers seen in vacuum on Ru and Rh, the mean absolute error was 0.10 of a layer (17% of the mean size) in rev-vdW-DF2, 0.14 (23%) in r²SCAN+rVV10, 0.10 (17%) in optB88-vdW and 0.08 (14%) in RPBE. Ours end where one more molecule binds by under 30 kT, partly at assumed temperatures, and Cl's and Br's were 56% and 31% too dense in rev-vdW-DF2, though slow sticking may limit the measured ones. Against 2 measured falls of binding with coverage on Ru, the mean absolute error was 0.18 eV (41% of the mean size) in rev-vdW-DF2, 0.15 (34%) in r²SCAN+rVV10, 0.18 (40%) in optB88-vdW and 0.07 (16%) in RPBE. So rev-vdW-DF2 met our pass mark (20% in the layers, and 0.2 eV and 50% in the falls). No measured case was of a large ligand, or on Mo or a compound.", "For 42 random fragments and faces, a search twice as long from another seed differed by 0.010 eV a copy on average over 216 counts (4% of their mean change with coverage), and 0.24 at worst, where no atom of the slab had moved by over 0.8 Å. Where one had, it was 0.037 eV a copy on average over 69 counts (11% of their mean change with coverage), and 0.23 at worst.", "In 54 random cases with no spin in the narrower cells, VASP's r²SCAN+rVV10 gave the changes in a copy's mean energy with coverage within 0.011 eV of this program's on average (2.4% of their mean size), and 0.05 eV at worst."], "search": "At each count the learned potential PET-MAD began 64 to 128 relaxations, of ordered and random arrangements and of changes to the lowest. Another learned potential also ranked the lowest, with short anneals. DFT relaxed up to 5 of each count, and a lower one may exist.", "reaction": "½ F2(g) → F*", "how_to_read": "A further copy's energy is the mean for those added since the row before. Structures have z from the clean slab's highest atom. Only the last listed copy vibrates, with everything else still, and it needn't be a typical one.", "clean_face_in_rev-vdW-DF2": {"sides_Å": [[14.3, 0.0], [-4.64, 10.68]], "repeats_of_its_smallest_cell": 3, "work_function_eV": 4.94, "highest_atoms_Å": "Si 5.92 6.02 -2.36; Si 2.70 2.46 -2.36; Si 9.14 9.58 -2.36; Si 8.87 4.92 -1.91; Si 5.65 1.36 -1.91; Si -2.21 8.48 -1.91; Si 10.40 1.93 -1.41; Si 2.54 9.04 -1.41; Si -0.68 5.49 -1.41; Ta 6.73 8.53 -1.60; Ta 3.51 4.97 -1.60; Ta 0.29 1.41 -1.60; Ta 6.55 3.79 -1.23; Ta 3.32 0.23 -1.23; Ta 9.77 7.35 -1.23; Ta 7.91 0.91 -0.78; Ta 0.05 8.03 -0.78; Ta 11.13 4.47 -0.78; Si 12.21 0.26 -0.68; Si 4.35 7.38 -0.68; Si 1.12 3.83 -0.68; Si 7.38 6.23 -0.38; Si 4.16 2.67 -0.38; Si -3.71 9.79 -0.38; Si 4.90 9.77 -0.04; Si 1.68 6.21 -0.05; Si 12.76 2.65 -0.04; Si 8.87 3.31 0.00; Si 1.00 10.43 0.00; Si -2.22 6.87 0.00"}, "layers": [{"copies": 1, "per_nm²": 0.7, "each_further_copy_eV": {"rev-vdW-DF2": -3.91, "r²SCAN+rVV10": -4.07, "optB88-vdW": -3.97, "RPBE": -3.72, "range": "0.35 eV, 9% of their mean size (0.16 eV without RPBE)", "signs": "agree"}, "in_rev-vdW-DF2": {"copies_by_their_bonds": {"F to 1 Si": 1}, "bonds_to_the_slab_Å": {"F–Si": "1.63"}, "mean_bader_charge_e": -0.87, "work_function_eV": 5.18, "largest_move_of_a_slab_atom_Å": 0.27, "the_last_copy's_wavenumbers_cm-1": "113 132 599", "structure_Å": "F -1.02 2.42 1.70"}}, {"copies": 3, "per_nm²": 2.0, "each_further_copy_eV": {"rev-vdW-DF2": -3.89, "r²SCAN+rVV10": -4.13, "optB88-vdW": -3.94, "RPBE": -3.6, "range": "0.53 eV, 14% of their mean size (0.24 eV without RPBE)", "signs": "agree"}, "mean_of_all_copies_eV": {"rev-vdW-DF2": -3.9, "r²SCAN+rVV10": -4.11, "optB88-vdW": -3.95, "RPBE": -3.64}, "in_rev-vdW-DF2": {"copies_by_their_bonds": {"F to 1 Si": 2, "F to 1 Si and 1 Ta": 1}, "bonds_to_the_slab_Å": {"F–Si": "1.63 to 1.72", "F–Ta": "2.35"}, "to_the_nearest_other_copy_Å": "3.92 to 6.11", "mean_bader_charge_e": -0.86, "work_function_eV": 5.26, "largest_move_of_a_slab_atom_Å": 0.3, "the_last_copy_is_bonded": "F to 1 Si", "the_last_copy's_wavenumbers_cm-1": "99 121 602", "structure_Å": "F -0.99 2.45 1.70; F 6.53 0.46 1.06; F 10.27 9.59 1.19"}}, {"copies": 9, "per_nm²": 5.9, "each_further_copy_eV": {"rev-vdW-DF2": -3.93, "r²SCAN+rVV10": -4.15, "optB88-vdW": -3.97, "RPBE": -3.67, "range": "0.48 eV, 12% of their mean size (0.22 eV without RPBE)", "signs": "agree"}, "mean_of_all_copies_eV": {"rev-vdW-DF2": -3.92, "r²SCAN+rVV10": -4.14, "optB88-vdW": -3.97, "RPBE": -3.66}, "in_rev-vdW-DF2": {"copies_by_their_bonds": {"F to 1 Si": 6, "F to 1 Si and 1 Ta": 3}, "bonds_to_the_slab_Å": {"F–Si": "1.62 to 1.71", "F–Ta": "2.38"}, "to_the_nearest_other_copy_Å": "3.30 to 3.93", "mean_bader_charge_e": -0.86, "work_function_eV": 5.85, "largest_move_of_a_slab_atom_Å": 0.35, "the_last_copy_is_bonded": "F to 1 Si", "the_last_copy's_wavenumbers_cm-1": "114 130 616", "structure_Å": "F 9.75 3.95 1.05; F -1.34 7.50 1.05; F 1.88 11.06 1.05; F 3.96 2.46 1.18; F 7.18 6.02 1.18; F -3.91 9.58 1.18; F 2.24 6.04 1.70; F 5.47 9.60 1.70; F 13.33 2.48 1.70"}}, {"copies": 12, "per_nm²": 7.9, "mean_of_all_copies_eV": {"rev-vdW-DF2": -3.9, "r²SCAN+rVV10": -4.13, "optB88-vdW": -3.96, "RPBE": -3.61}, "in_rev-vdW-DF2": {"copies_by_their_bonds": {"F to 1 Si": 6, "F to 1 Si and 1 Ta": 6}, "bonds_to_the_slab_Å": {"F–Si": "1.60 to 1.71", "F–Ta": "2.30 to 2.48"}, "to_the_nearest_other_copy_Å": "2.49 to 3.95", "mean_bader_charge_e": -0.85, "work_function_eV": 5.86, "largest_move_of_a_slab_atom_Å": 1.3, "the_last_copy_is_bonded": "F to 1 Si and 1 Ta", "the_last_copy's_wavenumbers_cm-1": "167 185 496", "structure_Å": "F 5.63 9.77 1.72; F 9.83 8.84 0.65; F -2.42 10.27 0.87; F -1.31 7.47 1.03; F 4.05 2.52 1.25; F 1.41 6.98 0.77; F 3.29 5.89 1.97; F 6.58 0.36 1.06; F 7.03 6.04 1.18; F 13.04 2.26 1.70; F 0.94 4.22 0.95; F 9.74 3.94 1.06"}}, {"copies": 15, "per_nm²": 9.8, "mean_of_all_copies_eV": {"rev-vdW-DF2": -3.92, "r²SCAN+rVV10": -4.15, "optB88-vdW": -4.0, "RPBE": -3.63}, "in_rev-vdW-DF2": {"copies_by_their_bonds": {"F to 1 Si": 8, "F to 1 Si and 1 Ta": 7}, "bonds_to_the_slab_Å": {"F–Si": "1.59 to 1.73", "F–Ta": "2.25 to 2.42"}, "to_the_nearest_other_copy_Å": "2.47 to 3.39", "mean_bader_charge_e": -0.85, "work_function_eV": 6.11, "largest_move_of_a_slab_atom_Å": 1.34, "the_last_copy_is_bonded": "F to 1 Si", "the_last_copy's_wavenumbers_cm-1": "176 200 676", "structure_Å": "F -0.96 2.70 1.72; F 5.48 9.58 1.66; F 0.31 0.22 1.99; F 8.62 1.90 1.15; F 9.65 4.13 0.94; F 10.05 8.92 0.50; F -2.19 10.40 0.77; F 7.12 6.42 1.28; F 1.85 11.00 1.10; F 1.87 4.70 1.83; F 3.56 6.50 1.88; F -1.37 7.54 1.02; F 3.93 2.34 1.16; F 1.31 6.92 0.80; F 7.59 3.81 2.37"}}, {"copies": 18, "per_nm²": 11.8, "mean_of_all_copies_eV": {"rev-vdW-DF2": -3.87, "r²SCAN+rVV10": -4.11, "optB88-vdW": -3.94, "RPBE": -3.55}, "in_rev-vdW-DF2": {"copies_by_their_bonds": {"F to 1 Si and 1 Ta": 10, "F to 1 Si": 8}, "bonds_to_the_slab_Å": {"F–Si": "1.59 to 1.72", "F–Ta": "2.27 to 2.38"}, "to_the_nearest_other_copy_Å": "2.47 to 2.95", "mean_bader_charge_e": -0.84, "work_function_eV": 6.13, "largest_move_of_a_slab_atom_Å": 1.42, "the_last_copy_is_bonded": "F to 1 Si", "the_last_copy's_wavenumbers_cm-1": "184 205 681", "structure_Å": "F 13.51 2.88 1.73; F 4.95 9.51 1.67; F 0.36 0.29 2.00; F 8.84 1.89 1.09; F 9.85 4.15 1.00; F 10.17 8.97 0.51; F -2.14 10.47 0.80; F 8.85 6.73 0.75; F 0.77 9.13 1.13; F 1.95 4.53 1.83; F 3.60 6.37 1.87; F -1.35 7.46 1.04; F 3.98 2.50 1.24; F 1.32 6.72 0.80; F 6.73 5.41 0.53; F 11.77 0.66 0.86; F 6.54 0.66 1.05; F 6.79 7.44 1.99"}}, {"copies": 21, "per_nm²": 13.8, "mean_of_all_copies_eV": {"rev-vdW-DF2": -3.84, "r²SCAN+rVV10": -4.09, "optB88-vdW": -3.93, "RPBE": -3.51}, "in_rev-vdW-DF2": {"copies_by_their_bonds": {"F to 1 Si and 1 Ta": 12, "F to 1 Si": 9}, "bonds_to_the_slab_Å": {"F–Si": "1.59 to 1.75", "F–Ta": "2.21 to 2.40"}, "to_the_nearest_other_copy_Å": "2.47 to 2.91", "mean_bader_charge_e": -0.84, "work_function_eV": 6.06, "largest_move_of_a_slab_atom_Å": 1.41, "the_last_copy_is_bonded": "F to 1 Si", "the_last_copy's_wavenumbers_cm-1": "95 158 643", "structure_Å": "F 6.44 0.35 1.04; F 1.52 7.03 0.80; F -1.13 7.58 0.96; F -2.24 10.26 0.78; F 3.74 6.38 1.91; F 3.73 2.17 1.00; F 11.11 7.51 2.32; F 1.89 4.74 1.74; F 8.62 1.91 1.10; F 9.85 9.08 0.53; F 11.96 5.41 1.24; F 0.36 0.49 1.89; F 6.68 7.38 1.97; F 0.79 2.94 0.03; F 7.33 9.95 0.07; F 6.68 5.32 0.56; F -1.01 3.00 1.87; F 8.77 6.73 0.78; F 11.00 2.06 2.16; F 9.50 4.27 1.05; F 4.90 9.45 1.69"}}, {"copies": 24, "per_nm²": 15.7, "mean_of_all_copies_eV": {"rev-vdW-DF2": -3.84, "r²SCAN+rVV10": -4.07, "optB88-vdW": -3.94, "RPBE": -3.5}, "in_rev-vdW-DF2": {"copies_by_their_bonds": {"F to 1 Si": 12, "F to 1 Si and 1 Ta": 11, "F to 2 Si": 1}, "bonds_to_the_slab_Å": {"F–Si": "1.59 to 1.85", "F–Ta": "2.23 to 2.48"}, "to_the_nearest_other_copy_Å": "2.43 to 2.75", "mean_bader_charge_e": -0.85, "work_function_eV": 6.37, "largest_move_of_a_slab_atom_Å": 1.7, "the_last_copy_is_bonded": "F to 2 Si", "the_last_copy's_wavenumbers_cm-1": "207 347 370", "structure_Å": "F 3.07 9.20 2.03; F 0.98 10.91 1.51; F 8.34 2.00 1.25; F 5.49 3.13 0.86; F 3.44 1.79 0.47; F -2.23 10.15 0.72; F 5.43 10.05 1.90; F 7.61 4.11 2.36; F 3.30 3.85 1.86; F -1.39 7.59 0.80; F 2.56 6.57 1.97; F 9.63 4.16 0.90; F 11.23 3.18 2.70; F 4.00 6.46 -0.07; F 7.27 10.00 -0.02; F 0.80 2.98 -0.02; F 0.41 0.43 1.87; F 9.87 8.99 0.53; F 6.29 6.46 1.29; F -0.67 3.38 2.03; F 0.17 5.99 2.18; F 8.67 6.62 0.64; F 11.12 6.57 2.08; F 12.17 1.47 1.13"}}, {"copies": 30, "per_nm²": 19.6, "mean_of_all_copies_eV": {"rev-vdW-DF2": -3.8, "r²SCAN+rVV10": -4.05, "optB88-vdW": -3.89, "RPBE": -3.43}, "in_rev-vdW-DF2": {"copies_by_their_bonds": {"F to 1 Si": 17, "F to 1 Si and 1 Ta": 13}, "bonds_to_the_slab_Å": {"F–Si": "1.59 to 1.74", "F–Ta": "2.15 to 2.28"}, "to_the_nearest_other_copy_Å": "2.37 to 2.51", "mean_bader_charge_e": -0.84, "work_function_eV": 6.66, "largest_move_of_a_slab_atom_Å": 1.46, "the_last_copy_is_bonded": "F to 1 Si", "the_last_copy's_wavenumbers_cm-1": "227 242 611", "structure_Å": "F 8.93 6.57 0.74; F 6.92 5.21 0.38; F 10.09 8.86 0.36; F 10.86 7.55 2.39; F 10.00 3.97 0.99; F 6.92 6.98 2.05; F 7.88 3.65 2.27; F -1.30 7.90 1.08; F -4.34 10.66 1.99; F 7.01 9.95 1.84; F -1.82 5.69 2.18; F 4.99 8.61 2.15; F 5.88 3.07 0.71; F 12.61 3.86 0.55; F -2.21 10.33 0.72; F 9.64 1.90 2.41; F -0.49 6.05 -0.34; F 3.53 8.05 0.31; F 4.68 10.60 0.75; F 3.18 6.06 2.04; F 4.03 3.49 2.18; F -0.07 10.56 2.31; F 1.29 7.16 0.80; F 13.96 2.49 2.03; F 1.04 4.87 1.42; F 4.05 1.60 0.40; F 1.95 9.11 2.27; F 6.64 0.55 1.00; F 2.00 2.66 0.96; F 11.88 1.60 0.99"}}, {"copies": 32, "per_nm²": 21.0, "mean_of_all_copies_eV": {"rev-vdW-DF2": -3.73, "r²SCAN+rVV10": -3.98, "optB88-vdW": -3.83, "RPBE": -3.36}, "in_rev-vdW-DF2": {"copies_by_their_bonds": {"F to 1 Si": 16, "F to 1 Si and 1 Ta": 14, "F to 2 Si": 2}, "bonds_to_the_slab_Å": {"F–Si": "1.59 to 2.29", "F–Ta": "2.06 to 2.34"}, "to_the_nearest_other_copy_Å": "2.24 to 2.50", "copies_under_a_slab_atom": 1, "mean_bader_charge_e": -0.84, "work_function_eV": 6.74, "largest_move_of_a_slab_atom_Å": 1.5, "the_last_copy_is_bonded": "F to 2 Si", "the_last_copy's_wavenumbers_cm-1": "250 350 487", "structure_Å": "F 7.14 5.19 0.41; F 7.17 7.14 2.15; F 3.24 6.35 2.14; F 3.49 8.12 0.26; F 4.84 8.62 2.33; F 5.67 3.21 0.72; F 8.94 6.75 0.61; F 3.61 3.53 2.03; F 1.25 7.18 0.86; F 7.64 3.29 2.41; F 4.24 10.57 0.84; F 6.49 10.39 1.91; F 1.34 4.88 1.77; F 7.64 10.10 -0.15; F 1.88 9.24 2.19; F 9.43 4.25 0.89; F 3.75 1.71 0.39; F 10.26 8.81 0.19; F 10.83 7.31 2.35; F 9.59 10.26 1.87; F -0.44 6.10 -0.33; F 6.42 0.70 0.93; F 9.77 2.03 2.04; F -0.42 3.82 0.62; F -1.40 7.90 1.04; F 0.32 1.94 1.77; F -0.20 10.62 2.31; F 11.67 3.61 0.96; F -1.58 5.69 2.19; F 12.63 2.67 2.91; F -2.35 10.45 0.81; F 5.27 6.50 0.75"}}], "denser_layers": "With 33 copies PET-MAD's relaxations left no such layer: one of the slab's atoms left its site (32 starts). DFT didn't try that count. So the last row is where the search ended, and a real layer may saturate before or after it.", "unevenness": "In rev-vdW-DF2 these counts lie above patches of a thinner and a denser layer: 12 (0.29 eV a cell), 21 (0.35 eV a cell). Either the copies gather into islands, or the denser layer rebuilds the face, or the cell or the search missed a lower arrangement.", "lower_structures": ["In rev-vdW-DF2, with 21 in the cell, a start in which one of the slab's atoms left its site ended 0.28 eV a cell lower, so that layer is at best metastable.", "In rev-vdW-DF2, with 32 in the cell, a start in which one of the slab's atoms left its site ended 0.65 eV a cell lower, so that layer is at best metastable."], "whether_the_methods_agree_on_further_copies": {"margin_eV": 0.05, "on_each_member's_sign": {"agree": 3, "disagree": 0}, "on_each_pair's_order": {"agree": 0, "disagree": 2, "too_close_to_tell": 1}}, "doubts": ["Some of these results are doubtful; see the notes after them."], "notes_on_the_results": {"doubts": ["With 12, 15, 18, 21, 24, 30, 32 in the cell, atoms of the slab move by up to 1.7 Å, which the listed structures don't show. So those energies include a lifting of atoms or a rebuilding of the face, which wasn't searched for itself. They can lie several eV a cell above the lowest, so no further copy's energy is listed between such a row and the next."]}, "run_times": ["a search for a fragment's layers with the learned potential PET-MAD (123 atoms): 4,101 s on 16 vCPUs (AMD EPYC).", "anneals by molecular dynamics, and relaxations with a learned potential, and not DFT, 10 runs (88 to 119 atoms): 90 to 147 s each on one shared H100.", "relaxations with a learned potential, and not DFT, 10 runs (88 to 119 atoms): 1 to 5 s each on one shared H100.", "rev-vdW-DF2 relaxation of a slab in our DFT code, 43 runs (87 to 119 atoms): 36 to 331 s each on 16 vCPUs (AMD EPYC, Intel Xeon).", "rev-vdW-DF2 single point on a slab in our DFT code, with a search for lower electronic states, 12 runs (87 to 119 atoms): 24 to 454 s each on 16 vCPUs (AMD EPYC, Intel Xeon).", "r²SCAN+rVV10 single point on a slab in our DFT code, with a search for lower electronic states, 11 runs (87 to 119 atoms): 109 to 230 s each on 16 vCPUs (AMD EPYC).", "optB88-vdW single point on a slab in our DFT code, with a search for lower electronic states, 11 runs (87 to 119 atoms): 45 to 67 s each on 16 vCPUs (AMD EPYC).", "RPBE single point on a slab in our DFT code, with a search for lower electronic states, 11 runs (87 to 119 atoms): 38 to 69 s each on 16 vCPUs (AMD EPYC).", "rev-vdW-DF2 force constants of an adsorbate by finite differences in our DFT code, 10 runs (88 to 119 atoms): 87 to 128 s each on 16 vCPUs (AMD EPYC)."]}